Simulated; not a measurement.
{"formula": "Sr2AlNbO6", "space_group": "Fm-3m", "property": "barrier to an ion's migration", "of": {"ion": "Sr", "charge": 2, "mechanism": "interstitial", "path": "the easiest that leads in all three directions"}, "method": {"name": "r²SCAN in a supercell, on paths from nudged elastic bands in the learned potential PET-MAD", "program": "The DFT code, with UPET 0.3.1 and ASE 3.30 for the paths", "known_error": "For insulators' own interstitials we have compared only four barriers with measurements, and plain r²SCAN was 0.2 to 0.4 eV too low for F in three fluorites, and 0.06 for Ag in AgBr; the highest of those barriers is about 1.0 eV."}, "notes": ["The barrier is the least energy, above the lowest form of one isolated interstitial, at which the hops that were found join into one network in three directions. The energy to make the interstitial, its binding to other defects, and zero-point motion are left out.", "The supercell has 80 atoms and repeats every 11.0 Å, with the crystal's lattice held. The interstitial is made by adding Sr²⁺, against a uniform background charge, so no polaron goes with it.", "The potential's own figures, the hops' lengths and the size corrections come from structures that the learned potential PET-MAD relaxed and DFT didn't. The potential was trained on r²SCAN, and has no notion of charge.", "Each energy has its own size correction, for the strain between the defect and its periodic copies, which the potential finds in a cell of 320 atoms.", "The limiting hop is that of DFT's path, and needn't be the one that sets the potential's own barrier.", "The search follows a limited number of forms and hops, and can miss a lower path.", "Fixed settings of the search for hops, unless a run says otherwise: BFGS relaxes the defect's forms to 0.015 eV/Å or for 150 steps, whichever comes first. Each hop is first relaxed halfway along, in up to 5 of the roomiest ways past the atoms in between. Only hops that may bear on a barrier, and a few more, get a band, by one of those ways. Another way gets one only if its middle lies below that band's top, so a lower way can be missed. A band starts with 5 to 9 images between its ends, and has springs of 1 eV/Å² and the improved tangent. FIRE moves it to 0.3 eV/Å or for 25 steps, and then, with its top image climbing and looser limits for the others, to 0.04 eV/Å or for 80 steps. A band that passes a resting place is split there. A top image that hasn't settled is then moved on its own, by BFGS. A hop is given up if its ends relax to other places, if over 0.12 eV/Å is left on its top image, or if an atom jumps over 2.2 Å between images. In a larger cell BFGS relaxes each form and saddle to 0.01 eV/Å or for 110 steps, with a saddle kept from moving along its unstable mode, or along its band if none is found. It counts as lost there if its fastest atom's distance to one of its 4 nearest neighbours changes by over 0.3 Å. Any band still running 120 minutes into the search is stopped, and so is any relaxation at 180 minutes.", "Fixed settings of the denser bands in PET-MAD: up to 12 hops that still have no saddle, and may decide the easiest path or the barrier that was asked for, get such bands from two starts, and keep the lower. Those have 7 to 35 images between their ends, whatever number the run has set, and springs of 5 eV/Å². FIRE moves them whole for up to 250 steps, and only then do their top images climb, by BFGS. They are given up 220 minutes into the search, and in this potential the search's other two limits on time are 180 minutes longer than usual.", "Fixed settings of DFT's correction of a hop: it takes up to 10 quasi-Newton steps, which start from the potential's force constants and move no atom over 0.2 Å. They end once the next is predicted to change the energy by under 0.02 eV, or 0.06 after the last that is allowed, and that change is added. A saddle whose first forces reach 0.15 eV/Å (rms) is also tested by a step off it, if any step is left.", "The remaining notes are on the crystal's structure and ground state.", "In a wide-gap oxide of Ti, V, Nb, Ta, Mo or W, the gap in r²SCAN is typically 0 to 15% below the measured edge of absorption, by our tests."], "caution": "Some of these results are doubtful; see the notes after them.", "values": {"barrier_in_all_three_directions_eV": 1.43, "hops_calculated_in_DFT": [{"between": "two like forms of the interstitial", "only_turns_in_place": true, "atoms_move_by_Å": [1.73, 1.73], "saddle_above_the_lowest_form_eV": 1.42}, {"between": "two like forms of the interstitial", "atoms_move_by_Å": [1.44, 1.22, 1.22], "saddle_above_the_lowest_form_eV": 1.43}], "neighbours_of_the_ion_that_moves_farthest": {"at_the_limiting_saddle": "4 O at 2.21 Å and 2 Al at 2.87 Å", "nearest_other_atom_there": "Sr at 2.65 Å", "nearest_O_there_had_they_not_moved": "1.95 Å"}, "size_correction_in_the_barrier_eV": 0.04, "by_the_learned_potential_alone": {"barrier_in_all_three_directions_eV": 1.37, "energies_along_the_limiting_hop_without_size_correction_eV": [0.0, 0.23, 0.78, 1.1, 0.58, 0.11, 0.0], "limiting_hop_bows_by_Å": 0.0}}, "structure": {"cell": {"a": 7.788}, "sites": [["Sr", "8c", 0.25, 0.25, 0.25], ["Al", "4a", 0, 0, 0], ["Nb", "4b", 0.5, 0.5, 0.5], ["O", "24e", 0.2455, 0, 0]], "relaxed_in": "r²SCAN", "starting_structure": "a calculated one from the Materials Cloud three-dimensional crystals database, as copied in the data set Massive Atomic Diversity"}, "ground_state": {"method": "r²SCAN", "program": "dft", "energy_above_hull_meV_per_atom": 0, "magnetic_order": "none"}, "notes_on_the_results": {"notes": ["As the potential relaxes it, without DFT, the interstitial is a pair of Sr atoms 2.45 Å apart, in place of one on a site of Sr.", "On the potential's interstitial and saddle, r²SCAN found forces of 0.21 eV/Å (rms). Relaxing them in r²SCAN moved atoms by up to 0.06 Å. That took 1 step for the interstitial and 1 step for the saddle.", "The easiest path takes 1.43 eV, by a calculation that rests partly on structures which only the potential relaxed.", "In the supercell the potential has 1.10 eV for the saddle that limits its own easiest path, and on the same structures, with no atom moved, a second potential, PET-OMat, has 1.27 eV."]}, "run_times": {"this_property": ["The learned potential PET-MAD, relaxations and nudged elastic bands for an interstitial's hops, then single points of the smaller cell in PET-OMat (81 atoms, at least 2 paths, minima and saddles relaxed again with 321 atoms): 5.4 min on 16 vCPUs (AMD EPYC).", "The learned potential PET-MAD, finite-difference Hessian to precondition DFT's steps, 3 runs (81 atoms): 78 s to 2.3 min each on 4 vCPUs, summing to 5.8 min.", "r²SCAN single point, 9 runs (81 atoms, 1 k-point, charged cell): 18 to 26 s each on 4 vCPUs (AMD EPYC), summing to 3.1 min.", "Together these used 2.0 vCPU-hours."]}}